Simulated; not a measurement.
{"formula": "GeO2", "space_group": "I-4m2", "property": "Raman spectrum", "method": {"name": "harmonic modes at Γ, from force constants, Born charges and Raman tensors by perturbation theory in r²SCAN, with Placzek's formula for a powder's areas at 532 nm and 300 K, off resonance", "program": "The DFT code, with our own scripts for the modes, their symmetries and their areas", "known_error": "In our tests on 40 insulators, half of 110 measured Raman lines were met within 1.4%, and nine in ten within 7%; the line of largest area was the one that is measured strongest in 8 of 10 crystals (whose spectra we took from memory), and no efficiency was set against a measured one."}, "notes": ["Strongest means of largest area. Widths aren't calculated, and a narrow line may stand taller.", "Only a few kinds of bond are examined in naming a mode's motion, so it may also stretch others.", "Stability away from Γ wasn't calculated.", "The remaining notes are on the crystal's structure and ground state.", "The gap in r²SCAN is typically 20 to 30% too narrow, by our tests."], "caution": "Some of these results are doubtful; see the notes after them.", "structure": {"cell": {"a": 9.017, "c": 5.05}, "sites": [["Ge", "8g", 0.175, 0.175, 0], ["O", "8h", 0.1937, 0.6937, 0.25], ["O", "8i", 0.1967, 0, 0.1439]], "relaxed_in": "r²SCAN", "starting_structure": "a calculated one from the Alexandria database"}, "values": {"lines_allowed_by_symmetry": 20, "strongest_line_cm-1": 436, "strongest_line_percent_of_area": 62, "strongest_line_efficiency_1e-9_per_cm_per_sr": 170, "total_efficiency_1e-9_per_cm_per_sr": 280, "lines": [{"frequency_cm-1": 95, "symmetry": "B2", "area_percent_of_strongest": "<1", "kinetic_energy_and_motion": "O 77%, Ge 23%"}, {"frequency_cm-1": 152, "symmetry": "B2", "area_percent_of_strongest": 11, "kinetic_energy_and_motion": "O 98%"}, {"frequency_cm-1": 216, "symmetry": "E", "area_percent_of_strongest": 3, "kinetic_energy_and_motion": "O 60%, Ge 40%"}, {"frequency_cm-1": 222, "symmetry": "E", "area_percent_of_strongest": 2, "kinetic_energy_and_motion": "O 69%, Ge 31%"}, {"frequency_cm-1": 222, "symmetry": "B1", "area_percent_of_strongest": "<1", "kinetic_energy_and_motion": "Ge 72%, O 28%"}, {"frequency_cm-1": 258, "symmetry": "A1", "area_percent_of_strongest": 6, "kinetic_energy_and_motion": "O 80%, Ge 20%"}, {"frequency_cm-1": 262, "symmetry": "E", "area_percent_of_strongest": "<1", "kinetic_energy_and_motion": "Ge 51%, O 49%"}, {"frequency_cm-1": 293, "symmetry": "E", "area_percent_of_strongest": 1, "kinetic_energy_and_motion": "O 83%, Ge 17%"}, {"frequency_cm-1": 297, "symmetry": "B2", "area_percent_of_strongest": "<1", "kinetic_energy_and_motion": "Ge 52%, O 48%"}, {"frequency_cm-1": 340, "symmetry": "A1", "area_percent_of_strongest": 26, "kinetic_energy_and_motion": "O 59%, Ge 41%"}, {"frequency_cm-1": 436, "symmetry": "A1", "area_percent_of_strongest": 100, "kinetic_energy_and_motion": "O 96%"}, {"frequency_cm-1": 472, "symmetry": "B1", "area_percent_of_strongest": "<1", "kinetic_energy_and_motion": "O 80%, Ge 20%"}, {"frequency_cm-1": 535, "symmetry": "E", "area_percent_of_strongest": "<1", "kinetic_energy_and_motion": "O 66%, Ge 34%"}, {"frequency_cm-1": 550, "symmetry": "A1", "area_percent_of_strongest": "<1", "kinetic_energy_and_motion": "O 65%, Ge 35%"}, {"frequency_cm-1": 557, "symmetry": "B2", "area_percent_of_strongest": 3, "kinetic_energy_and_motion": "O 58%, Ge 42%"}, {"frequency_cm-1": 572, "symmetry": "E", "area_percent_of_strongest": 4, "kinetic_energy_and_motion": "O 58%, Ge 42%"}, {"frequency_cm-1": 845, "symmetry": "E", "area_percent_of_strongest": 1, "kinetic_energy_and_motion": "O 89%; stretches Ge–O"}, {"frequency_cm-1": 876, "symmetry": "B2", "area_percent_of_strongest": "<1", "kinetic_energy_and_motion": "O 89%; stretches Ge–O"}, {"frequency_cm-1": 935, "symmetry": "B1", "area_percent_of_strongest": "<1", "kinetic_energy_and_motion": "O 92%; stretches Ge–O"}, {"frequency_cm-1": 956, "symmetry": "E", "area_percent_of_strongest": "<1", "kinetic_energy_and_motion": "O 95%; stretches Ge–O"}], "optical_modes_by_where_symmetry_allows_them": {"Raman": "4A1 + 3B1", "Raman and infrared": "5B2 + 8E", "neither Raman nor infrared": "5A2"}, "mean_electronic_permittivity": 2.5}, "measured": ["Measured on GeO2 (P42/mnm): electronic permittivity 4.1 (in the basal plane).", "Measured on GeO2 (P42/mnm): electronic permittivity 4.4 (along c)."], "ground_state": {"method": "r²SCAN", "program": "dft", "energy_above_hull_meV_per_atom": 86, "magnetic_order": "none"}, "notes_on_the_results": {"notes": ["In the vibration at 436 cm⁻¹, with the largest move of an atom taken as 0.1 Å, the first-order changes of length include +0.03 Å for Ge–O (1.74 to 1.75 Å long).", "For the three strongest lines, the sites with at least 15% of the kinetic energy are: O2 (69%) and O1 (27%) in the A1 line at 436 cm⁻¹; Ge (41%), O1 (40%) and O2 (19%) in the A1 line at 340 cm⁻¹; O1 (78%) and O2 (20%) in the B2 line at 152 cm⁻¹. An element's sites are numbered in the structure's order.", "The lowest frequency is too near zero to tell whether the crystal would distort, since for such a vibration a real one under 20 cm⁻¹ can't be told from an imaginary one.", "Polar modes are given at their transverse frequencies, with only the Raman area that is scattered within about 15 cm⁻¹ of those. Their longitudinal and oblique waves scatter at other frequencies, up to 968 cm⁻¹, and are left out of the lines, the total and the shares.", "The remaining notes are on the crystal's structure and ground state.", "The crystal's relaxation began in space group I-4 with 12 atoms in the primitive cell, and ended within 0.03 Å of the higher symmetry of space group I-4m2.", "The crystal lies 86 meV per atom above another structure of this formula, one from the Materials Project in space group P4_2/mnm."]}, "run_times": {"this_property": ["r²SCAN DFPT Γ-point phonons, permittivity and Born charges with their ground state (12 atoms, 45 k-points, further k-points of its own for the field's response): 14 s on 16 vCPUs (AMD EPYC).", "r²SCAN DFPT Raman tensors and χ⁽²⁾ with their ground state (12 atoms, 3×3×3 k-mesh, 5×5×5 k-mesh for the density and further k-points of its own for the field's response): 30 s on 16 vCPUs (AMD EPYC).", "Together these used 12 vCPU-minutes."]}}